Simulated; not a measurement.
{"formula": "Ba7Mn(BO3)6", "space_group": "R-3", "property": "relaxed structure and formation energy", "method": {"name": "r²SCAN+U (U = 1.7 eV on Mn)", "program": "dft", "known_error": "On oxides and halides with a U in our tests, it missed measured formation enthalpies by 0.03 eV per atom and volumes by 1% on average. Its competing phases and elements may have used any of our builds. Put on one zero, their energies agreed within 0.13 meV per atom in nine of ten, but about one magnetic run in fifty ended in another state."}, "notes": ["A learned potential took the relaxation's first steps, and DFT finished it. No distortion of lower symmetry was looked for, except any that an order of spins or orbitals brings, so the crystal may be unstable against one.", "The hull is built from a list of measured and predicted phases of these elements, in the same method. Most of those were relaxed by a learned potential and then loosely by DFT, which in a few left the potential's cell as it was.", "The energies of the metals with a U, and of O₂, F₂ and Cl₂, each have a shift that is fitted to measured formation enthalpies.", "A label such as Ba1 counts that element's sites, in the structure's order.", "The formation energy is relative to bcc Ba, Mn's fitted energy, α-rhombohedral B and O₂'s fitted energy.", "Our list of phases has no other structure of this formula, so none was compared.", "In our tests on oxides, the gap in r²SCAN with a U missed measured ones by 0.5 eV on average, and was about as often too wide as too narrow.", "r²SCAN+U can choose the wrong magnetic order, or give one to a crystal that really has none."], "caution": "Some of these results are doubtful; see the notes after them.", "structure": {"cell": {"a": 13.011, "c": 9.526}, "sites": [["Ba", "3a", 0, 0, 0], ["Ba", "18f", 0.0382, 0.4705, 0.2987], ["Mn", "3b", 0, 0, 0.5], ["B", "18f", 0.0584, 0.1866, 0.2556], ["O", "18f", 0.0106, 0.254, 0.2118], ["O", "18f", 0.0303, 0.1395, 0.3934], ["O", "18f", 0.034, 0.8637, 0.1759]], "relaxed_in": "r²SCAN+U (U = 1.7 eV on Mn)", "before_relaxation": {"source": "a guess, made by putting other elements into another crystal's structure, and relaxing or resizing it with learned potentials", "space_group": "R-3", "cell": {"a": 13.063, "c": 9.528}, "sites": [["Ba", "3a", 0, 0, 0], ["Ba", "18f", 0.0403, 0.4703, 0.2985], ["Mn", "3b", 0, 0, 0.5], ["B", "18f", 0.0566, 0.1878, 0.2571], ["O", "18f", 0.0075, 0.2547, 0.2162], ["O", "18f", 0.0309, 0.1389, 0.394], ["O", "18f", 0.0387, 0.8661, 0.1751]]}}, "values": {"formation_energy_eV_per_atom": -2.975, "energy_above_hull_meV_per_atom": 3, "band_gap_eV": 1.9, "gap_is_direct": true, "least_direct_gap_eV": 1.9, "density_g_per_cm3": 4.88, "volume_Å3_per_atom": 14.55, "magnetic_order": "ferromagnetic", "kind_of_order_is_decided_in_this_method": false, "net_moment_μB_per_formula_unit": 3.0, "dimensions_of_bonding": 3, "is_polar": false, "nearest_neighbours_Å": {"B–O": 1.36, "Mn–O": 1.94, "Ba–O": 2.63}, "neighbours": {"Ba1": "6 O at 2.63 Å [BaO₆ octahedron, angles 84 to 96°]", "Ba2": "8 O at 2.64 to 3.04 Å [1 more O at 3.15 Å]", "Mn": "6 O at 1.94 Å [MnO₆ octahedron, angles 85 to 95°]", "B": "3 O (1 at 1.36, 1 at 1.37 and 1 at 1.42 Å)", "O1": "1 B at 1.37 Å and 4 Ba at 2.78 to 3.04 Å", "O2": "1 B at 1.42 Å, 1 Mn at 1.94 Å (B–O–Mn 141°) and 2 Ba at 2.73 and 2.87 Å", "O3": "1 B at 1.36 Å and 3 Ba (1 at 2.63, 1 at 2.64 and 1 at 2.65 Å)"}, "shortest_distances_of_other_pairs_Å": {"Ba–B": 3.11, "Ba–Mn": 3.61}, "lowest_mixture_of_other_formulas": [{"formula": "Ba3(BO3)2", "space_group": "C2/c", "share_of_atoms": 0.516, "formation_energy_eV_per_atom": -3.107, "structure_is_from": "our own calculations"}, {"formula": "BaB2O4", "space_group": "P2_1/c", "share_of_atoms": 0.328, "formation_energy_eV_per_atom": -2.987, "structure_is_from": "our own calculations"}, {"formula": "BaMnO3", "space_group": "P6_3/mmc", "share_of_atoms": 0.156, "formation_energy_eV_per_atom": -2.539, "structure_is_from": "the Materials Project"}], "energy_above_that_mixture_meV_per_atom": 3}, "notes_on_the_results": {"notes": ["Through its 6 O, Ba1 shares corners with 12 Ba (Ba–O–Ba 107 to 134°) and 6 B. Through its 8 O, Ba2 shares edges with 7 Ba, 1 Mn and 2 B, and corners with 4 Ba and 4 B. Through its 6 O, Mn shares edges with 6 Ba, and corners with 6 B. Through its 3 O, B shares edges with 2 Ba, and corners with 5 Ba and 1 Mn.", "The BaB₂O₄ in the mixture lies 8 meV per atom below a measured form, which is in space group R3c (COD 2015570).", "The relaxed crystal is itself among the listed phases, one built by analogy with a form of Ba₇SnB₆O₁₈.", "The magnetic order is undecided, since the lowest states are too close to rank with confidence. The spins lie 8.2 Å or more apart and hardly couple, so they would be paramagnetic at all but the lowest temperatures.", "Occupations of the d shells' natural orbitals, out of 1 for each spin, with U = 1.7 eV on Mn: Mn, majority 0.99 × 3, 0.51 × 2 and minority 0.29 × 2, 0.12 × 2, 0.09.", "The band gap is direct, at a point near k = (0.53, −0.47, 0.2). Both edges of the gap belong to the majority spin. Here k is in the reciprocal axes of the conventional cell."]}, "run_times": {"relaxation_and_ground_state": ["The learned potential PET-OMat, first guess at the structure, which DFT may not use (32 atoms): 21 s on 4 vCPUs (AMD EPYC).", "r²SCAN+U single point, 8 runs (spin-polarised): from 9 s (32 atoms, 3×3×3 k-mesh, light settings) to 29 s (64 atoms, 50 k-points) on 16 vCPUs (AMD EPYC), summing to 2.6 min.", "r²SCAN+U relaxation (32 atoms, 3×3×3 k-mesh, spin-polarised, 8 steps): 22 s on 16 vCPUs (AMD EPYC).", "r²SCAN+U single point (32 atoms, 3×3×3 k-mesh, light settings): 16 s on 4 vCPUs (AMD EPYC).", "r²SCAN+U single point with band energies, 2 runs (32 atoms, 100 k-points, spin-polarised): 38 s (bands at 39 k-points) and 39 s (bands at 49 k-points) on 16 vCPUs (AMD EPYC).", "Together these used 70 vCPU-minutes."]}}